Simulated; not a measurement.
{"formula": "Li2PbTiO4", "space_group": "Pmn2_1", "property": "refractive index and optical absorption", "method": {"name": "r²SCAN with spin–orbit coupling, by independent particles, with the shift that would give HSE06's gap without the coupling, and without excitons, local fields or phonons", "program": "dft", "known_error": "In our tests it missed 15 measured gaps of compounds of Tl, Pb or Bi by 0.4 eV on average, mostly too low, and eight refractive indices were 4% too high."}, "notes": ["Each transition is smeared by 0.1 eV, which limits how well an onset is placed.", "The onsets share the error of HSE06's gap. In our tests on 35 oxides of early transition metals to which it gave over 4 eV, HSE06's gap was always wider than the measured one, mostly an edge of absorption, by 1.0 eV on average.", "The remaining notes are on the crystal's structure and ground state.", "In a wide-gap oxide of Ti, V, Nb, Ta, Mo or W, the gap in r²SCAN is typically 0 to 15% below the measured edge of absorption, by our tests.", "With spin–orbit coupling a gap in r²SCAN is usually too narrow, so it needn't be nearer the real one than the gap without."], "structure": {"cell": {"a": 7.569, "b": 5.123, "c": 5.365}, "sites": [["Li", "4b", 0.2452, 0.1805, 0], ["Pb", "2a", 0, 0.2538, 0.4603], ["Ti", "2a", 0, 0.7112, 0.0085], ["O", "2a", 0, 0.3523, 0.033], ["O", "2a", 0, 0.8089, 0.3369], ["O", "4b", 0.1956, 0.8335, 0.8527]], "relaxed_in": "r²SCAN", "starting_structure": "a calculated one from the Alexandria database"}, "values": {"refractive_index_at_long_wavelengths": 2.09, "electronic_permittivity": 4.36, "refractive_index_at_589_nm": 2.16, "refractive_index_at_589_nm_by_polarisation": {"along a": 2.19, "along b": 2.15, "along c": 2.15}, "birefringence_at_long_wavelengths": 0.037, "birefringence_at_589_nm": 0.041, "abbe_number": 20, "onset_of_direct_absorption_at_1_per_μm_eV": 4.19, "onset_above_band_gap_eV": 0.05, "onset_of_direct_absorption_at_10_per_μm_eV": 4.33, "direct_absorption_at_589_nm_per_μm": 0, "efficiency_of_an_ideal_solar_cell_0.5_μm_thick_by_direct_absorption_percent": 0.0}, "ground_state": {"method": "r²SCAN", "program": "dft", "energy_above_hull_meV_per_atom": 79, "magnetic_order": "none"}, "notes_on_the_results": {"notes": ["Every transition is moved up by 0.67 eV, which without the coupling would make the least direct gap 4.64 eV, as in HSE06. The coupling narrows r²SCAN's least direct gap by 0.44 eV, to 3.53 eV, which the shift makes 4.19 eV. It narrows r²SCAN's band gap by 0.33 eV, and the same change turns the 4.47 eV in HSE06 into 4.14 eV.", "Up to 11 eV, the mean ε₂, smoothed by 0.1 eV, has peaks of 7.0 at 6.9 eV and 7.1 at 7.8 eV.", "Without the coupling, by the same functional and shift, absorption would reach 1 per μm at 4.64 eV, which is 0.17 eV above its band gap of 4.47 eV; the index at 589 nm would be 2.13; the Abbe number would be 22.8; a film's efficiency would be 0.0%."]}, "run_times": {"this_property": ["r²SCAN single point (16 atoms, 54 k-points): 13 s on 4 vCPUs (Intel Xeon).", "HSE06 single point with band energies (16 atoms, 24 k-points, bands at 6 k-points): 30 s on 16 vCPUs (Intel Xeon).", "r²SCAN+SOC single point with band energies (16 atoms, 54 k-points, with a search for the band edges over many further k-points): 23 s on 16 vCPUs (Intel Xeon).", "r²SCAN+SOC single point with independent-particle optics (16 atoms, 64 k-points, 4,096-point k-mesh for the optics, 226 bands): 17 min on 16 vCPUs (Intel Xeon).", "r²SCAN single point with independent-particle optics (16 atoms, 64 k-points, 4,096-point k-mesh for the optics, 113 bands): 4.3 min on 16 vCPUs (Intel Xeon).", "r²SCAN single point with independent-particle optics (16 atoms, 90 k-points, 45-point k-mesh for the optics, 113 bands, k·p interpolation between the k-points): 92 s on 4 vCPUs (Intel Xeon).", "Together these used 6.1 vCPU-hours."]}}